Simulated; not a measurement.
{"formula": "Cu2ZnO4", "space_group": "P3m1", "property": "band gap", "method": {"name": "HSE06, without phonons or spin–orbit coupling", "program": "dft", "known_error": "In our tests on nine magnetic oxides of copper, HSE06's gap was always wider than the measured one, by 1.4 eV on average."}, "notes": ["The least direct gap is taken within one spin.", "HSE06 can hold up moments and open a false gap in a compound of more than divalent copper that is really a metal.", "The remaining notes are on the crystal's structure and ground state.", "Without a U, r²SCAN can turn an insulating oxide or halide with moments into a metal.", "r²SCAN can give a metal moments that are too large, or that the real one lacks, and can choose the wrong order."], "caution": "The crystal's structure or ground state is in some doubt; see the notes after the results.", "values": {"band_gap_eV": 0.13, "gap_type": "indirect", "valence_top_at": "Γ", "conduction_bottom_at": "H", "least_direct_gap_eV": 0.42, "least_direct_gap_at": "L"}, "structure": {"cell": {"a": 5.836, "c": 14.409}, "sites": [["Cu", "1a", 0, 0, 0], ["Cu", "1a", 0, 0, 0.3759], ["Cu", "1b", "1/3", "2/3", 0.6665], ["Cu", "3d", 0.1666, 0.8334, 0.2105], ["Cu", "3d", 0.5006, 0.4994, 0.876], ["Cu", "3d", 0.8341, 0.1659, 0.5416], ["Zn", "1a", 0, 0, 0.7531], ["Zn", "1b", "1/3", "2/3", 0.0448], ["Zn", "1b", "1/3", "2/3", 0.4181], ["Zn", "1c", "2/3", "1/3", 0.0876], ["Zn", "1c", "2/3", "1/3", 0.3343], ["Zn", "1c", "2/3", "1/3", 0.7098], ["O", "1a", 0, 0, 0.1358], ["O", "1a", 0, 0, 0.6153], ["O", "1b", "1/3", "2/3", 0.2829], ["O", "1b", "1/3", "2/3", 0.8026], ["O", "1c", "2/3", "1/3", 0.4704], ["O", "1c", "2/3", "1/3", 0.95], ["O", "3d", 0.1519, 0.8481, 0.4623], ["O", "3d", 0.1774, 0.8226, 0.954], ["O", "3d", 0.4878, 0.5122, 0.1343], ["O", "3d", 0.5102, 0.4898, 0.6199], ["O", "3d", 0.821, 0.179, 0.7996], ["O", "3d", 0.8486, 0.1514, 0.2896]], "relaxed_in": "r²SCAN", "starting_structure": "a calculated one from the Materials Project"}, "ground_state": {"method": "r²SCAN", "program": "dft", "energy_above_hull_meV_per_atom": 57, "band_gap_eV": 0.0, "magnetic_order": "ferrimagnetic", "kind_of_order_is_decided_in_this_method": false}, "notes_on_the_results": {"notes": ["Both edges belong to the minority spin.", "The remaining notes are on the crystal's structure and ground state.", "The crystal lies 57 meV per atom above another structure of this formula, one from the Materials Project in space group Fd-3m.", "The magnetic order is undecided, since the lowest states are too close to rank with confidence."]}, "run_times": {"this_property": ["HSE06 single point with band energies, 3 runs (42 atoms, 36 k-points, spin-polarised): from 4.4 min (bands at 5 k-points) to 11 min (bands at 4 k-points) on 32 vCPUs (Intel Xeon), summing to 21 min.", "PBEsol+U single point, 6 runs (42 atoms, 9 k-points, spin-polarised): 24 s to 2.3 min each on 4 vCPUs (Intel Xeon), summing to 8.6 min.", "PBEsol+U search for the lowest filling of the orbitals (42 atoms, 9 k-points, spin-polarised, light settings): 2.2 min on 4 vCPUs (Intel Xeon).", "Together these used 12 vCPU-hours."]}}